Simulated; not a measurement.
{"material": "amorphous SiO₂/largely crystalline HfO₂ with an oxide layer of 75% W and 25% Lu", "family": "dipole layers between amorphous silica and largely crystalline hafnia", "design": {"dopant": "Lu", "codopant": "W", "share": 75}, "added_cations_1e14_per_cm2": {"Lu": 1.81, "W": 5.44}, "method": "Learned potentials made this structure. NEP89 quenched the two films, and PET-MAD relaxed them, and then, with every mass set to 25 u, melted the middle of the stack at 5000 K, held it at 3200 K for 4.5 ps, cooled it to 1400 K in 9 ps and then to 100 K, and relaxed it. r²SCAN at 500 eV (PAW, Γ point, dipole correction) then relaxed it for up to 12 steps, towards 0.12 eV/Å. Atoms tagged 0 stayed where the potentials put them, and those tagged 2 moved as one body. The undoped stacks' and crystalline oxides' values were calculated beforehand in the DFT code, with the same PAW files. A threshold shift is the vacuum step of a blank, which is the same stack with a layer of HfO₂, less this stack's.", "check_against_measurements": "This method missed its check: for six elements, differences between mean shifts were 0.32 V off, where 0.25 was allowed and predicting no change gives 0.44. That supports a large change's direction, and not its size. The other quantities are unchecked. No measured shift was compared for Lu. No measured shift was compared for W.", "limits": "There is no silicon channel, gate metal or fixed charge, and the layer was put at the interface by hand. The potentials have no explicit long-range electrostatics. PET-MAD's energies favour large dipoles more than r²SCAN's do, so it probably exaggerates differences between layers. The slab's free faces can set its gap. The melt's height is fixed by an assumed volume for each oxide, which the added thickness mostly repeats.", "note": "This is one small glass. Its step scatters from glass to glass by 0.6 to 1.2 V, depending on the layer, so only the mean of many is a prediction. A state's shares are as the DFT code divides it among the atoms, and another division would give other shares.", "zero_of_the_shifts": "The blank only adds HfO₂ to HfO₂, which should shift nothing, yet its vacuum step lies 0.26 ± 0.05 V from that of the stack with no layer, for an unknown cause. So the zero of these shifts is unsure by about that much, and those from the blank were mostly more negative than the measured ones. This layer's mean shift is negative from the blank and positive from the stack with no layer, so the calculation doesn't show which way it moves a threshold.", "threshold_shift_of_all_cells_V": {"mean": -0.038, "standard_error": 0.074, "cells": 126, "mean_from_the_stack_with_no_layer": 0.243}, "r2SCAN": {"vacuum_step_hafnia_less_silica_eV": -1.946, "slab_gap_eV": 3.473, "highest_filled_state_shares": {"Si": 0.0, "O": 0.94, "Hf": 0.04, "W": 0.0, "Lu": 0.02}, "lowest_empty_state_shares": {"Si": 0.0, "O": 0.4, "Hf": 0.04, "W": 0.56, "Lu": 0.0}, "threshold_shift_V": -0.075, "largest_force_left_eV_per_angstrom": 0.068, "dopants": {"Lu": {"effective_coordination_number": 6.46, "oxygen_bond_angstrom": 2.276, "share_of_its_oxygens_on_Si": 0.0, "share_of_its_oxygens_on_Hf": 0.67}, "W": {"effective_coordination_number": 4.19, "oxygen_bond_angstrom": 1.819, "share_of_its_oxygens_on_Si": 0.14, "share_of_its_oxygens_on_Hf": 0.5}}, "Si_O_Si_bridges": 46, "oxygens_on_one_Si": 4, "O_O_bonds": 0}, "structure_from_the_learned_potentials": {"cell_angstrom": [10.5, 10.5, 30.0], "elements": "Si O O Si O O Si O O O O O O O O O O O Si Si O Si O O O O Si Si O O Si O O Si Si O Si O Si Si O O O O Si Si O O O O O O O Si Si O O O Si Si Si O O Si O O O Si O O O Si O Hf Hf O Hf O O O Hf O O Hf O O O O O O Hf Hf Hf O O O O Hf O Hf Hf O O Hf Hf O O Hf O Hf Hf O Hf O Hf O Hf O O O O O Hf O O Hf O O O Hf O O O O O O O O O O O Hf O Hf O O O O O O O O O W O O W O W W O O O Lu O O O O W O Lu O W", "tags": "11011001011100100110111101100100010001010000011110010010001101101000101011122212211221222112121122221112122112222112111122112212112121122122111211111111111111111111111111111", "positions_angstrom": [[4.292, 9.815, 11.216], [3.556, 6.797, 9.524], [6.627, 9.704, 5.229], [8.816, 2.687, 11.587], [5.271, 5.956, 11.298], [6.718, 4.893, 7.423], [4.509, 2.993, 8.136], [5.888, 2.916, 8.974], [7.6, 8.615, 7.521], [10.34, 3.469, 14.822], [6.016, 10.324, 16.848], [7.191, 10.12, 9.745], [5.556, 5.339, 5.086], [1.045, 4.351, 5.747], [4.266, 9.702, 9.61], [8.348, 3.036, 8.086], [1.243, 9.675, 5.36], [7.359, 4.877, 9.943], [1.124, 5.985, 10.971], [0.204, 8.68, 6.136], [4.162, 8.288, 11.72], [7.092, 0.318, 11.213], [3.078, 0.272, 11.585], [0.845, 7.188, 9.905], [4.457, 6.346, 7.205], [7.462, 1.898, 11.114], [3.894, 6.812, 11.109], [7.862, 9.688, 6.306], [9.864, 2.401, 6.049], [1.301, 4.57, 10.204], [4.021, 10.445, 8.246], [7.293, 3.114, 5.638], [2.915, 6.08, 5.113], [0.706, 3.142, 9.724], [3.371, 5.82, 8.268], [4.822, 3.277, 6.557], [7.117, 3.914, 8.667], [9.18, 8.514, 9.703], [1.555, 5.878, 6.002], [6.793, 6.184, 10.752], [3.652, 4.265, 8.686], [3.831, 10.454, 5.125], [1.917, 5.953, 7.583], [3.85, 1.557, 8.335], [6.113, 4.17, 6.084], [1.537, 0.402, 11.154], [6.779, 7.479, 9.773], [10.4, 5.881, 12.011], [5.598, 0.067, 11.757], [1.891, 1.73, 5.978], [5.171, 9.845, 7.264], [1.398, 1.865, 10.464], [8.015, 0.734, 6.795], [0.844, 2.901, 6.483], [8.97, 5.549, 12.672], [9.223, 9.119, 5.628], [2.683, 10.059, 7.41], [0.941, 3.118, 8.096], [0.248, 8.586, 9.337], [7.669, 8.683, 9.152], [2.395, 0.167, 5.923], [2.525, 6.241, 11.778], [0.873, 10.493, 12.577], [8.362, 2.306, 6.615], [1.014, 9.807, 10.074], [4.749, 7.971, 5.207], [0.517, 7.113, 5.745], [4.431, 6.442, 5.591], [7.799, 6.447, 11.995], [0.293, 8.938, 7.744], [9.682, 3.11, 10.279], [5.069, 9.499, 5.665], [2.411, 3.86, 20.984], [6.597, 2.103, 20.751], [9.165, 3.882, 19.507], [3.742, 9.136, 23.095], [4.86, 7.388, 23.383], [6.225, 0.385, 24.856], [5.107, 7.314, 21.23], [3.741, 5.641, 23.095], [4.858, 0.387, 23.381], [6.229, 7.605, 17.378], [9.829, 8.549, 13.627], [7.523, 9.13, 24.484], [3.742, 2.139, 23.093], [10.32, 9.064, 19.367], [8.993, 5.634, 23.095], [6.269, 2.131, 22.897], [8.668, 0.381, 24.906], [7.705, 3.853, 20.99], [9.061, 7.402, 19.469], [2.275, 9.135, 24.488], [1.361, 5.603, 20.874], [3.418, 3.888, 24.907], [2.449, 7.385, 17.482], [5.196, 3.878, 21.07], [8.667, 3.879, 24.905], [4.857, 3.889, 23.381], [8.672, 7.382, 24.912], [7.52, 2.13, 24.482], [9.353, 0.476, 19.29], [10.381, 7.288, 21.197], [9.018, 7.747, 17.382], [2.272, 2.137, 24.483], [9.605, 7.596, 15.419], [0.976, 3.887, 24.857], [8.994, 9.13, 23.094], [1.187, 9.149, 20.847], [5.375, 1.769, 19.123], [10.112, 7.382, 23.387], [10.108, 3.882, 23.382], [1.023, 9.126, 22.904], [7.523, 5.631, 24.484], [7.732, 0.352, 20.752], [6.533, 9.137, 20.791], [3.424, 7.389, 24.914], [3.86, 7.455, 19.594], [7.831, 8.703, 15.423], [2.477, 0.316, 21.111], [5.182, 0.411, 21.281], [6.271, 9.128, 22.9], [6.23, 7.382, 24.857], [3.906, 0.377, 19.659], [0.235, 5.719, 19.018], [6.226, 3.885, 24.855], [2.272, 5.637, 24.487], [2.751, 5.68, 19.3], [1.019, 2.131, 22.899], [10.364, 4.098, 21.185], [1.41, 2.108, 20.793], [6.27, 5.632, 22.899], [2.772, 1.995, 19.225], [1.02, 5.631, 22.901], [10.437, 2.212, 19.433], [0.742, 8.718, 15.952], [3.418, 0.388, 24.906], [8.992, 2.13, 23.091], [8.39, 0.191, 17.497], [0.981, 7.382, 24.862], [0.977, 0.387, 24.857], [5.04, 9.142, 19.394], [6.564, 5.601, 20.768], [7.65, 7.385, 21.013], [10.108, 0.381, 23.382], [7.742, 2.858, 15.588], [3.052, 10.299, 16.648], [9.487, 0.426, 14.875], [5.84, 3.873, 17.669], [8.507, 4.011, 12.467], [8.053, 10.086, 12.301], [0.353, 6.029, 16.239], [2.433, 7.468, 21.014], [9.068, 5.798, 14.298], [7.306, 9.102, 17.096], [2.419, 4.357, 17.186], [9.47, 3.937, 17.404], [9.645, 10.363, 13.28], [2.522, 9.24, 19.114], [1.682, 9.506, 17.297], [6.025, 5.66, 17.163], [7.548, 5.536, 16.216], [10.433, 0.358, 21.22], [5.282, 5.918, 19.082], [6.804, 1.825, 17.291], [7.694, 8.928, 19.088], [8.011, 5.615, 19.2], [4.741, 5.765, 16.056], [9.585, 1.653, 12.506], [1.538, 5.796, 17.575], [0.627, 0.32, 17.796], [3.953, 3.788, 19.249], [7.96, 2.248, 19.069], [9.011, 4.108, 15.676]]}, "structure_after_r2SCAN": {"cell_angstrom": [10.5, 10.5, 30.0], "elements": "Si O O Si O O Si O O O O O O O O O O O Si Si O Si O O O O Si Si O O Si O O Si Si O Si O Si Si O O O O Si Si O O O O O O O Si Si O O O Si Si Si O O Si O O O Si O O O Si O Hf Hf O Hf O O O Hf O O Hf O O O O O O Hf Hf Hf O O O O Hf O Hf Hf O O Hf Hf O O Hf O Hf Hf O Hf O Hf O Hf O O O O O Hf O O Hf O O O Hf O O O O O O O O O O O Hf O Hf O O O O O O O O O W O O W O W W O O O Lu O O O O W O Lu O W", "tags": "11011001011100100110111101100100010001010000011110010010001101101000101011122212211221222112121122221112122112222112111122112212112121122122111211111111111111111111111111111", "positions_angstrom": [[4.275, 9.834, 11.208], [3.552, 6.798, 9.528], [6.627, 9.704, 5.229], [8.816, 2.708, 11.546], [5.272, 5.973, 11.297], [6.718, 4.893, 7.423], [4.509, 2.993, 8.136], [5.888, 2.919, 8.973], [7.6, 8.615, 7.521], [10.211, 3.441, 14.822], [5.836, 10.393, 16.755], [7.168, 10.148, 9.712], [5.556, 5.339, 5.086], [1.045, 4.351, 5.747], [4.244, 9.695, 9.607], [8.348, 3.036, 8.086], [1.243, 9.675, 5.36], [7.351, 4.89, 9.935], [1.127, 6.004, 10.975], [0.204, 8.68, 6.136], [4.162, 8.308, 11.72], [7.068, 0.361, 11.169], [3.059, 0.287, 11.581], [0.83, 7.217, 9.927], [4.457, 6.346, 7.205], [7.456, 1.936, 11.068], [3.894, 6.826, 11.112], [7.862, 9.688, 6.306], [9.864, 2.401, 6.049], [1.314, 4.604, 10.186], [4.021, 10.445, 8.246], [7.293, 3.114, 5.638], [2.915, 6.08, 5.113], [0.714, 3.172, 9.72], [3.371, 5.82, 8.268], [4.822, 3.277, 6.557], [7.117, 3.914, 8.667], [9.167, 8.55, 9.706], [1.555, 5.878, 6.002], [6.784, 6.201, 10.729], [3.652, 4.265, 8.686], [3.831, 10.454, 5.125], [1.917, 5.953, 7.583], [3.85, 1.557, 8.335], [6.113, 4.17, 6.084], [1.52, 0.424, 11.151], [6.766, 7.5, 9.762], [10.411, 5.866, 12.028], [5.576, 0.118, 11.721], [1.891, 1.73, 5.978], [5.171, 9.845, 7.264], [1.385, 1.897, 10.482], [8.015, 0.734, 6.795], [0.844, 2.901, 6.483], [8.956, 5.555, 12.633], [9.223, 9.119, 5.628], [2.683, 10.059, 7.41], [0.941, 3.118, 8.096], [0.236, 8.609, 9.339], [7.659, 8.704, 9.145], [2.395, 0.167, 5.923], [2.524, 6.265, 11.789], [0.858, 10.473, 12.57], [8.362, 2.306, 6.615], [0.996, 9.846, 10.056], [4.749, 7.971, 5.207], [0.517, 7.113, 5.745], [4.431, 6.442, 5.591], [7.81, 6.47, 11.954], [0.293, 8.938, 7.744], [9.682, 3.171, 10.256], [5.069, 9.499, 5.665], [2.261, 3.938, 20.898], [6.437, 2.206, 20.667], [9.006, 3.961, 19.434], [3.618, 9.223, 23.015], [4.736, 7.474, 23.304], [6.101, 0.471, 24.776], [4.964, 7.396, 21.149], [3.617, 5.728, 23.016], [4.734, 0.473, 23.302], [6.078, 7.688, 17.326], [9.728, 8.556, 13.575], [7.399, 9.217, 24.405], [3.618, 2.225, 23.014], [10.181, 9.148, 19.27], [8.869, 5.72, 23.016], [6.145, 2.217, 22.818], [8.544, 0.467, 24.827], [7.562, 3.938, 20.929], [8.908, 7.493, 19.385], [2.151, 9.221, 24.409], [1.225, 5.688, 20.794], [3.294, 3.975, 24.828], [2.302, 7.47, 17.42], [5.053, 3.96, 20.978], [8.543, 3.966, 24.826], [4.733, 3.976, 23.302], [8.548, 7.469, 24.833], [7.396, 2.216, 24.402], [9.18, 0.552, 19.202], [10.243, 7.381, 21.116], [8.848, 7.825, 17.318], [2.148, 2.223, 24.404], [9.455, 7.652, 15.361], [0.852, 3.974, 24.778], [8.87, 9.217, 23.015], [1.041, 9.232, 20.763], [5.207, 1.846, 19.035], [9.988, 7.469, 23.307], [9.984, 3.968, 23.303], [0.899, 9.212, 22.825], [7.399, 5.718, 24.405], [7.583, 0.454, 20.668], [6.39, 9.231, 20.71], [3.3, 7.476, 24.835], [3.718, 7.538, 19.514], [7.673, 8.775, 15.35], [2.33, 0.398, 21.052], [5.04, 0.511, 21.206], [6.147, 9.215, 22.821], [6.106, 7.469, 24.778], [3.745, 0.462, 19.601], [0.104, 5.818, 18.934], [6.102, 3.972, 24.776], [2.148, 5.724, 24.408], [2.617, 5.77, 19.235], [0.895, 2.217, 22.82], [10.225, 4.188, 21.104], [1.252, 2.192, 20.711], [6.146, 5.719, 22.82], [2.6, 2.065, 19.149], [0.896, 5.717, 22.822], [10.256, 2.283, 19.371], [0.564, 8.764, 15.914], [3.294, 0.475, 24.826], [8.868, 2.216, 23.012], [8.209, 0.283, 17.411], [0.857, 7.468, 24.783], [0.853, 0.473, 24.777], [4.889, 9.236, 19.329], [6.419, 5.691, 20.686], [7.505, 7.48, 20.938], [9.984, 0.468, 23.303], [7.594, 2.934, 15.528], [2.851, 10.359, 16.497], [9.44, 0.462, 14.824], [5.605, 3.966, 17.566], [8.493, 4.015, 12.452], [8.022, 10.134, 12.262], [0.214, 6.078, 16.168], [2.297, 7.566, 20.933], [8.981, 5.811, 14.262], [7.14, 9.19, 17.012], [2.284, 4.427, 17.151], [9.329, 4.027, 17.35], [9.615, 10.386, 13.236], [2.372, 9.347, 19.03], [1.51, 9.595, 17.225], [5.851, 5.757, 17.067], [7.384, 5.594, 16.152], [10.287, 0.432, 21.136], [5.143, 6.009, 19.0], [6.605, 1.919, 17.208], [7.552, 9.033, 19.018], [7.866, 5.7, 19.142], [4.583, 5.909, 15.949], [9.607, 1.66, 12.428], [1.401, 5.88, 17.497], [0.467, 0.423, 17.703], [3.792, 3.856, 19.134], [7.778, 2.356, 18.978], [8.887, 4.159, 15.613]]}, "run_times": ["melt and quench of 2 cells with the learned potential PET-MAD, 64 runs (173 atoms): 2,756 to 6,761 s each on 4 vCPUs (AMD EPYC, Intel Xeon).", "r²SCAN relaxation, 127 runs (173 atoms): 136 to 1,190 s each on 16 vCPUs (AMD EPYC, Intel Xeon).", "HSE06 single point, 4 runs (173 atoms): 491 to 932 s each on 16 vCPUs (AMD EPYC, Intel Xeon)."]}